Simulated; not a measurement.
{"formula": "CaYMn2O6", "space_group": "Pmn2_1", "property": "electric field gradients and quadrupole couplings", "method": {"name": "r²SCAN+U (U = 1.7 eV on Mn)", "program": "dft", "known_error": "In our tests on 74 crystals, none a known magnet or with a U, 83 quadrupole couplings lay typically 10% from the measured ones, but small ones can be far off, and in four salts with nearly degenerate d orbitals Fe's Mössbauer splittings were mostly 1.6 to 3 times too large."}, "notes": ["The gradients are those of the magnetic state, whose order, uneven filling of the orbitals or slight distortion can give a site a gradient or an asymmetry that the structure's symmetry forbids.", "The remaining notes are on the crystal's structure and ground state.", "r²SCAN+U can choose the wrong magnetic order, or give one to a crystal that really has none."], "caution": "Some of these results are doubtful; see the notes after them.", "values": {"sites": null}, "structure": {"cell": {"a": 7.469, "b": 5.467, "c": 5.291}, "sites": [["Ca", "2a", 0, 0.1992, 0], ["Y", "2a", 0, 0.6884, 0.4744], ["Mn", "4b", 0.25, 0.2459, 0.4887], ["O", "2a", 0, 0.2776, 0.5707], ["O", "2a", 0, 0.7734, 0.8932], ["O", "4b", 0.2022, 0.9499, 0.2901], ["O", "4b", 0.2062, 0.4605, 0.1988]], "relaxed_in": "r²SCAN+U (U = 1.7 eV on Mn)", "starting_structure": "a calculated one from the Materials Project"}, "ground_state": {"method": "r²SCAN+U", "program": "dft", "energy_above_hull_meV_per_atom": 0, "magnetic_order": "ferromagnetic"}, "notes_on_the_results": {"notes": ["The gradients are for atoms at rest. Vzz is the tensor's principal value of largest size, in 10²¹ V/m², and η its asymmetry. C_Q is the size of eQVzz/h, for ⁵⁵Mn, which has spin 5/2 and Q = +330 mb (Stone, IAEA, INDC(NDS)-0833, 2021). A site's number counts its element's sites in the structure's order. None is given as a value, since a gradient at Mn didn't settle.", "The gradient at Mn didn't settle, since its Vzz of about −0.42 changes by 0.12 on a coarser mesh of k-points.", "Vzz at other sites: Ca −2.16, Y −6.54, O1 +9.13, O2 +8.53, O3 +9.19, O4 +9.28.", "At another element's site that isn't called unsure, a coarser mesh of k-points may change the gradient by up to a quarter, or by 0.04 × 10²¹ V/m² where it is small.", "The remaining notes are on the crystal's structure and ground state.", "The crystal's relaxation began in space group Pc with 20 atoms in the primitive cell, and ended within 0.03 Å of the higher symmetry of space group Pmn2_1.", "The electrons with a U may settle in several states, and this is the lowest that a search found in this cell.", "The crystal comes out as a metal with its U, which suits insulators: a U favours moments, and an order of charges or orbitals that would open a gap can be missed."]}, "run_times": {"this_property": ["r²SCAN+U single point with electric field gradients, 2 runs (20 atoms, spin-polarised): 1.7 min (420 k-points) and 2.8 min (840 k-points) on 16 vCPUs (AMD EPYC)."]}}